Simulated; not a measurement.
{"formula": "BaGe(AsO4)2", "space_group": "C2/m", "property": "spin–orbit splittings at the band edges", "method": {"name": "r²SCAN with spin–orbit coupling", "program": "dft", "known_error": "In our tests on 11 semiconductors with no atom heavier than tellurium, r²SCAN's split-off energies were typically 5% under the measured ones (in Carrier and Wei, arXiv:cond-mat/0403409), while its gaps are usually too narrow, and its spin splittings have had only one test against measurement (Sakano et al., arXiv:1205.3005)."}, "notes": ["The bands, and so the gap, were made self-consistent with spin–orbit coupling, with no atom moved.", "The crystal has an inversion, which with time reversal keeps every level twofold, so no band's spins are split.", "Coordinates of k are in the reciprocal axes of the conventional cell.", "The remaining notes are on the crystal's structure and ground state.", "The gap in r²SCAN is typically 20 to 30% too narrow, by our tests."], "structure": {"cell": {"a": 8.107, "b": 5.324, "c": 7.814, "beta": 94.98}, "sites": [["Ba", "2a", 0, 0, 0], ["Ge", "2c", 0, 0, 0.5], ["As", "4i", 0.3712, 0, 0.6936], ["O", "4i", 0.2284, 0, 0.5246], ["O", "4i", 0.3149, 0, 0.8929], ["O", "8j", 0.0047, 0.2426, 0.3223]], "relaxed_in": "r²SCAN", "starting_structure": "a calculated one from the Materials Project"}, "values": {"r²SCAN_gap_without_the_coupling_eV": 3.86, "r²SCAN_gap_with_the_coupling_eV": 3.86, "valence_top_at": "near k = (0.97, 0.01, 0)", "conduction_bottom_at": "Γ", "valence_spin_splitting_meV": 0, "valence_spin_splitting_coefficient_α_eV_Å": 0, "conduction_spin_splitting_meV": 0, "conduction_spin_splitting_coefficient_α_eV_Å": 0}, "ground_state": {"method": "r²SCAN", "program": "dft", "energy_above_hull_meV_per_atom": 0, "magnetic_order": "none"}, "notes_on_the_results": {"notes": ["Without the coupling, neither edge is a threefold level that lies clear of the other bands, so no split-off energy is given."]}, "run_times": {"this_property": ["r²SCAN+SOC single point with band energies (12 atoms, 63 k-points, with a search for the band edges over many further k-points): 15 s on 16 vCPUs (AMD EPYC)."]}}